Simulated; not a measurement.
{"step": "Rh(CH2CHCH2)(CO)2* + O* → Rh(CO)2* + CH2CHCH2O*", "face": "Rh(111)", "about": "Part of a network of reactions for the thermal atomic layer deposition of Rh on itself. The slab was cut from the crystal at rev-vdW-DF2's lattice (a = 3.811 Å), and is 6.6 Å thick, with its lowest 50% of atoms held. In rev-vdW-DF2's tests of this slab with Cl, CO and an adatom, a finer k-mesh than the energies' moved an energy of adsorption by up to 0.01 eV (0.6%), a wider cell (where the site was the same) by 0.04 eV (2.1%), and more held layers by 0.06 eV (3.0%), where the percentages are of those energies' mean size. The clean slab has no moment in rev-vdW-DF2, but r²SCAN+rVV10 has a magnetic state that is 3 meV an atom lower, which isn't used.", "method": "Plane-wave PAW DFT in our DFT code. rev-vdW-DF2 made the structures and vibrations, from starts that learned potentials proposed, and r²SCAN+rVV10, optB88-vdW and RPBE are single points on those structures. optB88-vdW is close kin to rev-vdW-DF2, so their agreement shows little, and RPBE has no dispersion, so it binds large fragments too weakly. A star marks what is adsorbed. Each fragment is alone in its cell on a clean face, where a film that grows is crowded and rough. Energies are electronic, with no zero-point energy unless they say so. The slab is Rh64, with its lowest 32 atoms held, in a cell of 1.01 nm² by 25 Å, with a dipole correction. Its k-mesh is 2×2 shifted for structures and 3×3 shifted for energies, which are extrapolated from a Gaussian smearing of 0.2 eV. Each energy had a search for lower electronic states. rev-vdW-DF2's also tested for a magnet, and the other methods have spin only where it found one. Wavenumbers are with the slab held still, so by the reduced mass the stretch of a bond to one of its atoms is too low, by up to about half where that atom is much the lighter. Reactants and products are each at their lowest found, and apart, from runs that aren't among those timed here. For a metal complex that any cycle doses, a whole silane, H2, O2, O3 and N2O, that is only among the forms in which it lands from the gas. Atoms count as bonded within 1.22 times the sum of their covalent radii plus 0.1 Å, and hollows of different stacking aren't told apart.", "search": "The learned potential PET-MAD began 32 scans, and refined the lowest. Another learned potential climbed from 32 copies of the lowest tops. DFT tried 2 of the lowest paths, and a lower one may exist. Moves between sites and conformers are taken to be faster than the step. One calculator jumped between all these structures, which is the likely cause of any warning on its trajectory's energy.", "known_errors": ["Against 15 barriers of small molecules on Ru, Rh, Ir and NiAl, derived from measurements (three are those of functionals that match molecular beams, one of them RPBE), the mean absolute error was 0.41 eV (46% of the mean size) in rev-vdW-DF2, 0.50 (55%) in r²SCAN+rVV10, 0.35 (39%) in optB88-vdW and 0.16 (18%) in RPBE. On average rev-vdW-DF2 put the 7 from the gas 0.56 eV (77%) too low, the 5 splittings on the surface 0.29 eV (31%) too low and the 3 recombinations 0.28 eV (22%) too high. In rev-vdW-DF2, 29 differences between them of over 0.2 eV (0.87 on average) were 58% off, and 86% had the right sign. So rev-vdW-DF2 missed our pass mark (0.2 eV and 25%, with differences under 50% off and 85% right in sign). RPBE met it. Trends between faces are barely tested. No measured case had a halogen, a precursor or a large ligand, or was on Mo or a silicide.", "In all 26 whole reactions that were checked against tabulated enthalpies (of metal halides, carbonyls and RuO₄), all four methods put the way from the gaseous precursor to the film too far uphill, by a mean 1.6 to 1.9 eV a molecule (47% to 57% of the mean size). Their spread doesn't show this error, and how it's shared among the steps is unknown.", "A random 162 steps were searched again on PET-MAD alone, about three times as hard and from another seed. In rev-vdW-DF2 its top was over 0.1 eV lower (about 14% of a typical barrier) in 24, and that much higher in 11. Only 10 of the lower ones were converged saddles that lead to the products, and those were at most 0.5 eV lower.", "As a test of the program alone, VASP made r²SCAN+rVV10 single points on the same structures for 1099 steps of smaller fragments without spin. Its barriers differed from our DFT code's by a mean 0.004 eV (0.6% of their mean size), and by at most 0.03."], "outcome": "The top is a saddle that was converged on DFT's forces, with a negative curvature along its mode. DFT relaxations from its two sides gave the structures before and after it. Those could stop at 0.05 eV/Å, so either may be a shelf and no true minimum. It's the highest point of a path of several stages, not all of which DFT followed.", "top_above_the_reactants_eV": {"rev-vdW-DF2": 1.66, "r²SCAN+rVV10": 1.74, "optB88-vdW": 1.61, "RPBE": 1.81, "range": "0.20 eV, 12% of their mean size (0.13 eV without RPBE)"}, "reaction_energy_eV": {"rev-vdW-DF2": 0.55, "r²SCAN+rVV10": 0.47, "optB88-vdW": 0.64, "RPBE": 0.94, "range": "0.47 eV, 72% of their mean size (0.17 eV without RPBE)", "signs": "agree"}, "rates": {"about": "By transition-state theory, at kT/h over the highest in free energy of the top and the two sides, with no tunnelling, diffusion or count of equivalent paths. Where two fragments meet, a constant is per site, and is to be multiplied by both coverages. The adsorbate's atoms vibrate harmonically on a rigid slab, with imaginary modes and those under 50 cm⁻¹ raised to that, which understates the entropy of what is loosely bound.", "°C": [200, 300, 400], "forward": {"rev-vdW-DF2_zero_point_change_to_the_top_eV": -0.05, "rev-vdW-DF2_prefactor_over_the_top_at_300_°C_per_s": "1.4e+13", "log10_rate_constant_per_s": {"rev-vdW-DF2": [-4.1, -1.1, 1.1], "r²SCAN+rVV10": [-4.9, -1.7, 0.5], "optB88-vdW": [-3.5, -0.6, 1.5], "RPBE": [-5.7, -2.4, -0.1], "range": [2.2, 1.8, 1.6], "range_without_RPBE": [1.4, 1.1, 1.0]}}, "backward": {"rev-vdW-DF2_zero_point_change_to_the_top_eV": -0.07, "rev-vdW-DF2_prefactor_over_the_top_at_300_°C_per_s": "7.2e+13", "log10_rate_constant_per_s": {"rev-vdW-DF2": [2.6, 4.6, 6.1], "r²SCAN+rVV10": [1.0, 3.3, 4.9], "optB88-vdW": [4.1, 5.9, 7.1], "RPBE": [5.2, 6.7, 7.9], "range": [4.2, 3.4, 3.0], "range_without_RPBE": [3.1, 2.6, 2.2]}}}, "in_rev-vdW-DF2": {"apart": {"Rh(CH2CHCH2)(CO)2*": "Rh to 3 Rh; C to 1 Rh (×2)", "O*": "O to 3 Rh", "Rh(CO)2*": "Rh to 3 Rh; C to 1 Rh; C to 3 Rh", "CH2CHCH2O*": "C to 1 Rh (×2); O to 2 Rh"}, "along_the_path": {"before": {"eV_against_the_top_on_the_structures_mesh": -0.43, "parting_Rh1–C5_Å": 2.11, "forming_C7–O14_Å": 1.43, "bonded": "Rh to 3 Rh; C to 1 Rh (×3); O to 2 Rh"}, "top": {"eV_against_the_top_on_the_structures_mesh": 0.0, "parting_Rh1–C5_Å": 2.67, "forming_C7–O14_Å": 1.43, "bonded": "Rh to 3 Rh; C to 1 Rh (×3); O to 1 Rh"}, "after": {"eV_against_the_top_on_the_structures_mesh": -0.72, "parting_Rh1–C5_Å": 3.6, "forming_C7–O14_Å": 1.41, "bonded": "Rh to 3 Rh; C to 1 Rh (×4); O to 1 Rh"}}, "at_the_top": {"bonds_to_the_slab_Å": {"Rh1–Rh(s)": [2.48, 2.71, 2.76], "C2–Rh(s)": [2.39], "C10–Rh(s)": [1.94], "C12–Rh(s)": [1.95], "O14–Rh(s)": [2.0]}, "own_bonds_Å": {"C2–C5": 1.38, "C5–C7": 1.5, "Rh1–C10": 2.02, "C10–O11": 1.18, "Rh1–C12": 2.01, "C12–O13": 1.18, "C7–O14": 1.43}, "bader_charge_e": -0.65, "bader_charges_e": {"Rh1": 0.28, "C2": -0.1, "C5": -0.07, "C7": 0.5, "C10": 0.83, "O11": -1.09, "C12": 0.83, "O13": -1.09, "O14": -0.92}, "work_function_eV": {"clean": 5.43, "with_it": 5.07}, "d_band_centre_of_the_bonded_atoms_when_clean_eV": -1.77, "largest_move_of_a_slab_atom_Å": 0.21, "wavenumbers_cm-1": "126i 45 58 65 71 83 88 112 171 196 201 209 219 367 375 383 389 397 405 427 438 471 656 779 882 897 910 922 1085 1176 1218 1288 1345 1418 1480 1783 1804 2743 2886 2935 2969 3090", "structure_Å": "Rh1 0.00 0.00 2.14; C2 3.58 0.12 2.48; H3 4.51 0.71 2.44; H4 3.70 -0.96 2.59; C5 2.44 0.74 2.93; H6 1.66 0.10 3.42; C7 2.28 2.23 2.99; H8 3.28 2.71 2.99; H9 1.76 2.52 3.92; C10 -1.93 0.58 2.11; O11 -2.60 0.76 3.07; C12 -0.34 -1.98 2.15; O13 -0.44 -2.66 3.11; O14 1.50 2.73 1.90; Rh(s) -0.39 -1.92 0.20; Rh(s) -1.80 0.51 0.17; Rh(s) 0.98 0.46 -0.08; Rh(s) 3.64 0.45 0.12; Rh(s) 2.29 2.80 0.06"}}, "notes_on_the_results": {"doubts": ["Rh(CO)2* has a ligand that touches its Rh only by another atom than the usual C, which is 2.59 Å away."]}, "run_times": ["a search for a fragment's poses with the learned potential PET-MAD (77 atoms): 1,433 s on 16 vCPUs (AMD EPYC).", "a search for a step's saddles with the learned potential PET-MAD (78 atoms): 2,056 s on 16 vCPUs (AMD EPYC).", "rev-vdW-DF2 search for a saddle and its ends in our DFT code, with the learned potential PET-MAD choosing the steps (78 atoms): 1,631 s on 16 vCPUs (AMD EPYC).", "rev-vdW-DF2 relaxation of a slab in our DFT code (64 atoms): 27 s on 16 vCPUs (AMD EPYC).", "rev-vdW-DF2 single point on a slab in our DFT code, with a search for lower electronic states, 3 runs (64 to 78 atoms): 18 to 464 s each on 16 vCPUs (AMD EPYC).", "r²SCAN+rVV10 single point on a slab in our DFT code, with a search for lower electronic states, 2 runs (64 to 78 atoms): 101 to 277 s each on 16 vCPUs (AMD EPYC).", "optB88-vdW single point on a slab in our DFT code, with a search for lower electronic states, 2 runs (64 to 78 atoms): 40 to 85 s each on 16 vCPUs (AMD EPYC).", "RPBE single point on a slab in our DFT code, with a search for lower electronic states, 2 runs (64 to 78 atoms): 29 to 79 s each on 16 vCPUs (AMD EPYC).", "searches for saddles and their ends with a learned potential, and not DFT (78 atoms): 29 s on one shared H100.", "rev-vdW-DF2 force constants of an adsorbate by finite differences in our DFT code, 3 runs (78 atoms): 472 to 653 s each on 16 vCPUs (AMD EPYC)."]}